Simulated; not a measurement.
{"formula": "BiMgO2F", "space_group": "P4mm", "property": "band gap", "method": {"name": "HSE06, without phonons or spin–orbit coupling, but for the values that name the coupling", "program": "dft", "known_error": "In our tests on 56 compounds of Tl, Pb or Bi, HSE06 without spin–orbit coupling missed the measured gap by 0.5 eV on average, and was usually too wide."}, "notes": ["HSE06's band edges were sought on its k-mesh, at points where the ground state's bands lie at or near their edges, and where its own levels pointed to a narrower gap. So a place that symmetry doesn't fix is usually taken from those bands, and is only rough.", "The change that spin–orbit coupling makes to the gap is from HSE06 made self-consistent with it.", "In our tests on 16 gaps under 4 eV, HSE06 with the coupling was 0.2 eV narrower than measured on average, and it can be 1 eV narrower in an ionic crystal.", "Coordinates of k are in the reciprocal axes of the conventional cell."], "structure": {"cell": {"a": 3.836, "c": 4.833}, "sites": [["Bi", "1a", 0, 0, 0], ["Mg", "1b", 0.5, 0.5, 0.3704], ["O", "2c", 0.5, 0, 0.236], ["F", "1b", 0.5, 0.5, 0.7643]], "relaxed_in": "r²SCAN", "starting_structure": "a calculated one from the Open Quantum Materials Database"}, "values": {"band_gap_eV": 3.43, "gap_type": "indirect", "valence_top_at": "R", "conduction_bottom_at": "Z", "least_direct_gap_eV": 3.98, "least_direct_gap_at": "near k = (0.05, 0, 0.5)", "band_gap_with_spin_orbit_eV": 3.17, "least_direct_gap_with_spin_orbit_eV": 3.6}, "ground_state": {"method": "r²SCAN", "program": "dft", "energy_above_hull_meV_per_atom": 2, "band_gap_eV": 2.75, "band_gap_with_spin_orbit_eV": 2.5, "magnetic_order": "none"}, "run_times": {"this_property": ["HSE06 single point with band energies, 2 runs (5 atoms): 7 s (54 k-points, bands at 5 k-points) and 16 s (180 k-points, bands at 4 k-points) on 16 vCPUs (AMD EPYC).", "HSE06+SOC single point with band energies (5 atoms, 54 k-points, bands at 5 k-points): 21 s on 16 vCPUs (AMD EPYC).", "Together these used 12 vCPU-minutes."]}}